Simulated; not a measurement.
{"formula": "Na2MoO4", "space_group": "Fd-3m", "property": "relaxed structure and ground state", "method": {"name": "PBE+U (U = 4.38 eV on Mo)", "program": "dft", "in_general": "The crystal is relaxed with density functional theory in a plane-wave PAW code, using PBE+U, with spin. That is PBE, a GGA functional, with Dudarev's U of 2.4 eV on V, 2.8 eV on Cr, 3.9 eV on Mn, 3.5 eV on Fe, 3.32 eV on Co, 6.2 eV on Ni, 4.38 eV on Mo and 6.2 eV on W. DFT starts from a learned potential's guess (PET-MAD or PET-OMat) where that lies near the starting structure, and from the starting structure too where the guess goes far. A few collinear magnetic orders are tried wherever a moment survives, and the relaxation keeps the starting symmetry unless such an order, or an order of the orbitals, lowers it. All this is at 0 K, for perfectly ordered crystals, without zero-point energy, spin–orbit coupling or long-range dispersion forces. Each U acts on the metal's d orbitals, made orthogonal to its neighbours' orbitals. The values are those that Wang et al. use (2021, Sci. Rep. 11, 15496), but we refitted V's, Cr's and Fe's to measured enthalpies, since theirs act on other orbitals and are too strong on these. With a U the d electrons can settle in several states, so the DFT code searches for the lowest within the cell. Where its orbitals have less symmetry than the crystal, the atoms are free to follow.", "caveats": ["The reference energies of O₂, F₂, Cl₂ and each metal with a U, and most values of U, were fitted to measured formation enthalpies, which may have included this crystal's."]}, "structure": {"origin_choice": 2, "cell": {"a": 9.222}, "sites": [["Na", "16c", 0, 0, 0], ["Mo", "8b", 0.375, 0.375, 0.375], ["O", "32e", 0.2632, 0.2632, 0.2632]], "relaxed_in": "PBE+U (U = 4.38 eV on Mo)", "starting_structure": "a measured one from the Crystallography Open Database", "before_relaxation": {"space_group": "Fd-3m", "origin_choice": 2, "cell": {"a": 9.109}, "sites": [["Na", "16c", 0, 0, 0], ["Mo", "8b", 0.375, 0.375, 0.375], ["O", "32e", 0.2627, 0.2627, 0.2627]]}}, "values": {"volume_Å3_per_atom": 14.01, "density_g_per_cm3": 3.49, "formation_energy_eV_per_atom": -2.14, "band_gap_eV": 4.37, "least_direct_gap_eV": 4.37, "magnetic_order": "none"}, "measured": ["Measured at 298 K: a = 9.109 Å (Fortes, Acta Crystallographica E, 2015; COD 2240655). The relaxed volume is 3.8% larger. In the measured cell, the relaxed fractional coordinates put every atom within 0.01 Å of its measured place."], "notes_on_the_results": {"notes": ["Relaxed Na₂MoO₄: space group Fd-3m, 14 atoms in the primitive cell, 14.01 Å³ per atom, 3.49 g/cm³", "Neighbours: Na has 6 O at 2.43 Å [NaO₆ octahedron, angles 84 to 96°]. Mo has 4 O at 1.79 Å [MoO₄ tetrahedron]. O has 1 Mo at 1.79 Å and 3 Na at 2.43 Å. The shortest Na–Na distance is 3.26 Å, Na–Mo 3.82 Å and Mo–Mo 3.99 Å.", "Formation energy: −2.140 eV per atom, from bcc Na (space group Im-3m), Mo's fitted energy and O₂'s fitted energy.", "Magnetism: no moments survive from a start with parallel spins.", "Occupations of the d shells' natural orbitals, out of 1 for each spin, with U = 4.38 eV on Mo: Mo, 0.41 × 2, 0.40 × 3 in both spins.", "Band gap (PBE+U): 4.37 eV, direct, at Γ. The conduction bands are as low at a point near k = (0.38, 0, 0), to within 0.01 eV. Here k is in the reciprocal axes of the conventional cell."]}, "run_times": {"this_calculation": ["PBE+U single point, 2 runs (14 atoms): 3 s (6×6×6 k-mesh) and 4 s (4×4×4 k-mesh, spin-polarised) on 4 vCPUs (AMD EPYC).", "PBE+U relaxation (14 atoms, 4×4×4 k-mesh, 5 steps): 8 s on 4 vCPUs (AMD EPYC).", "PBE+U single point with band energies, 2 runs (14 atoms, 6×6×6 k-mesh): 3 s (bands at 8 k-points) and 9 s (bands at 33 k-points) on 4 vCPUs.", "Together these used 1.8 vCPU-minutes."]}}